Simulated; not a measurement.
{"formula": "Sr2PtSnO6", "space_group": "P2_1/c", "property": "effective masses", "method": {"name": "r²SCAN without spin–orbit coupling or phonons, as the bare bands' conductivity masses, averaged over each edge's carriers at 300 K", "program": "The DFT code and BoltzTraP2 26.3.1"}, "notes": ["A carrier's mass is the harmonic mean over directions.", "The distance to the next band is the least at one k-point, among the states within 0.1 eV of the edge.", "Spin–orbit coupling on its heavy atoms can change the masses markedly.", "Coordinates of k are in the reciprocal axes of the conventional cell.", "The remaining notes are on the crystal's structure and ground state.", "In our tests on compounds of Rh, Ir, Pd, Pt or Au with oxygen or a halogen, the gap in r²SCAN was typically 30 to 50% narrower than HSE06's, which may itself be too wide."], "caution": "Some of these results are doubtful; see the notes after them.", "values": {"electron_mass_mₑ": 0.99, "electron_masses_by_direction_mₑ": {"along b": 0.91, "at 12° from the normal to the ab plane": 1.0, "at 12° from a": 1.1}, "electron_density_of_states_mass_mₑ": 1.9, "effective_density_of_conduction_states_at_300_K_per_cm3": 6.7e+19, "conduction_bottom_at": "Γ", "distance_to_the_next_conduction_band_eV": 0.0, "hole_mass_mₑ": 1.9, "hole_masses_by_direction_mₑ": {"along b": 1.8, "at 8° from a": 1.9, "at 8° from the normal to the ab plane": 2.2}, "hole_density_of_states_mass_mₑ": 3.5, "effective_density_of_valence_states_at_300_K_per_cm3": 1.6e+20, "valence_top_at": "zone-boundary point k = (0.5, 0.5, −0.5)", "distance_to_the_next_valence_band_eV": 0.0}, "structure": {"cell": {"a": 5.677, "b": 5.655, "c": 9.794, "beta": 125.27}, "sites": [["Sr", "4e", 0.2429, 0.0323, 0.7491], ["Pt", "2a", 0, 0, 0], ["Sn", "2d", 0.5, 0, 0.5], ["O", "4e", 0.1748, 0.2162, 0.462], ["O", "4e", 0.2453, 0.7132, 0.4616], ["O", "4e", 0.3209, 0.0115, 0.2483]], "relaxed_in": "r²SCAN", "starting_structure": "a calculated one from the Alexandria database"}, "ground_state": {"method": "r²SCAN", "program": "dft", "energy_above_hull_meV_per_atom": 31, "magnetic_order": "none"}, "notes_on_the_results": {"notes": ["The conduction band comes within 0.02 eV of its bottom at the zone-boundary point k = (0.5, 0.5, −0.5) too.", "Two bands meet at the valence top.", "The gap of these bands, 1.17 eV, is well under HSE06's with spin–orbit coupling, 2.18, so their edges may be other states than the real ones, or have other shapes."], "on_the_method": {"known_error": "These bands' gap is far from HSE06's, which our tests don't cover, and a light band's mass can then be off by a factor of two or more."}}, "run_times": {"this_property": ["r²SCAN single point with band energies, 5 runs (20 atoms, 36 k-points): from 11 s (bands at 63 k-points) to 24 s (bands at 320 k-points) on 16 vCPUs, summing to 1.7 min.", "BoltzTraP2, band interpolation and Boltzmann transport (20 atoms, 6 bands, 568 irreducible k-points): 6 s on 4 vCPUs (AMD EPYC).", "Together these used 28 vCPU-minutes."]}}